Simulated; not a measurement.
{"subject": "GaP with Mg on 3.12% of the Ga sites (7.7×10²⁰ cm⁻³)", "series": ["Dopants on 3.12% of the Ga sites of GaP (7.7×10²⁰ cm⁻³)", "Mg on Ga in GaP"], "host": {"name": "GaP", "space_group": "F-43m", "conventional_vectors_ang": {"a": [5.452, 0.0, 0.0], "b": [0.0, 5.452, 0.0], "c": [0.0, 0.0, 5.452]}, "about": "Its lattice was relaxed beforehand in our DFT code, with r²SCAN.", "conduction_edge_at": "0.86 of the way from Γ to X", "valence_edge_at": "Γ"}, "cell": {"about": "One neutral dopant in a periodic cell with the undoped lattice, so the dopants form an ordered array, all of them substitutional, with no pairs, clusters or compensating defects. It doesn't show whether so much can be dissolved, or how much of it would be active in a real sample. In particular, one neutral dopant can't form a negative DX centre by taking another's electron.", "formula": "Ga31P32Mg", "nearest_dopants_apart_ang": 10.9, "vectors_ang": [[10.904, 0.0, 0.0], [0.0, 10.904, 0.0], [0.0, 0.0, 10.904]]}, "structure": {"method": "r²SCAN in VASP 6.6.1 (our patched build), on a k-mesh of 3×3×3, through Γ, with our own optimiser. PBEsol first relaxed 6 starts with no symmetry in a cell of 64 atoms: the dopant on its site, with its neighbours moved out or in, with a bond broken in either of two ways, and shaken. r²SCAN then relaxed the lowest few there, each with the symmetry that it nearly had, and the best once more with no symmetry and a bond stretched. A form with less symmetry is taken only if it's lower by about 0.03 eV. In r²SCAN, a dopant whose valence differs from the replaced atom's began with a moment, and unless one is given lost it, or was lower without it. A hybrid's own relaxation, which wasn't run, might trap a carrier that this leaves free.", "site": "Ga site, beside 4 P", "point_group": "-43m", "keeps_the_site's_symmetry": true, "dopant's_move_ang": 0.0, "bonds_ang": ["P 2.457", "P 2.457", "P 2.457", "P 2.457"], "the_replaced_atom's_bonds_ang": ["P 2.361", "P 2.361", "P 2.361", "P 2.361"], "atoms_near_the_dopant_ang": ["Mg 0.000 0.000 0.000", "P -1.418 -1.418 1.419", "P -1.418 1.419 -1.418", "P 1.419 -1.418 -1.418", "P 1.419 1.419 1.419", "Ga 0.020 2.734 2.734", "Ga -0.020 2.734 -2.734", "Ga -0.020 -2.734 2.734", "Ga 0.020 -2.734 -2.734", "Ga 2.734 0.020 2.734", "Ga 2.734 -0.020 -2.734", "Ga 2.734 2.734 0.020", "Ga 2.734 -2.734 -0.020", "Ga -2.734 -0.020 2.734", "Ga -2.734 0.020 -2.734", "Ga -2.734 2.734 -0.020", "Ga -2.734 -2.734 0.020"]}, "lattice_strain": {"method": "r²SCAN in VASP 6.6.1 (our patched build): the doped cell's stress, less the undoped cell's and corrected for the plane waves' cutoff and the forces left on its atoms, over the host's stiffness. This is the strain that would free the cell, to first order, averaged over the dopant's orientations. It includes the free carriers' own effect. The bands below are at the undoped lattice, and the gap's further change is the undoped host's under this strain, in r²SCAN.", "known_error": "Against measured lattices, for 17 dopants in Si, Ge, diamond, GaAs, GaSb and two oxides, the median error in the strain over the dopants' density was 0.25 Å³, or 9%, with every sign right, which passed our check. In those oxides, Nb's in SrTiO₃ was 1% too large, and Sn's in In₂O₃ 37% too small. It has no layered host.", "mean_linear_strain_percent": 0.176, "linear_strain_over_the_dopants'_density_ang3": 2.29, "gap's_further_change_eV": 0.009}, "bands": {"method": "Each method is a self-consistent run in VASP 6.6.1 (our patched build) on the structure above, with a Gaussian smearing of 0.08 eV and no spin–orbit coupling. Our own script unfolds its orbitals by projecting them on the host's Bloch states. A doped cell's band edge is where most of the weight of the host's edge state has gone, so the dopant's own states may lie in the gap beyond it. Where the dopant splits degenerate states, an edge or valley is the mean of those that fold onto one k-point of the cell. Changes are from the same cell with no dopant, and an edge's own shift is against the mean potential at the cores of the host's atoms beyond the dopant's neighbours. A share on an atom is that of the weight within all the atoms' spheres. Carriers count as free where over half of their orbital (or 35%, if that gives a whole number of them) lies on the host's few states nearest the edge, or nearly all on its nearest dozen, and the edge itself holds some. Two filled orbitals that share one such state evenly count as one. The plane waves reach 430 eV, with the PAW files Ga_d_GW, Mg_GW and P_GW. The undoped host's Fermi surface for that many carriers comes from fine k-meshes of its primitive cell, in the same method, at 0 K, and gives the rigid bands' values. The unfolded band's shift and slope at 4 pairs of k-points then give the values with the dopant, and those with the same carriers in a uniform background in its place. Those points lie away from the array's Bragg planes, on HSE06's surface for the nearest of 0.5, 1, 2 or 3 carriers in the cell. An ordered array also slows an orbital just by mixing in the host's states that it folds nearby, as a random alloy wouldn't. So the slope is divided by that which the same mixture of up to 14 of the nearest would have in the rigid bands. The Fermi level and the edges keep the array's repulsion between those states, except among nearly level ones, whose mean is taken. The optical mass is ne²/ε₀ωp², with ωp unscreened, so a measured plasma edge lies lower by about √ε∞. It has no enhancement by phonons. None of these functionals has the carriers' dynamical screening, which narrows a real doped crystal's gap, and only the hybrid has part of their exchange. The array folds host states near the valence edge onto each other, and the dopant's self-consistent potential mixes them. The scattering potential is the root-mean-square matrix element between those that first become nearly level, about 0.27 eV from the edge and 0.58 Å⁻¹ apart, times the cell's volume. Where a second band is nearly level at the same wavevector, the mean includes the element with it too, which may be zero by symmetry. In the Born approximation the rate of scattering between them goes as its square. It isn't a mobility, and says nothing of scattering between other states. It's left out where the dopant mixes them strongly with further levels.", "known_error": "The masses missed our check against measured plasma energies: for 10 pairs of host and dopant, HSE06's median error was 32%, and the meta-GGAs' 19 to 34%. In HSE06, Mo in In₂O₃ got no mass, and counts as a miss. P in Ge was within 1%, Sn in In₂O₃ about 10% too light, C in GaAs 45% too heavy, and Nb in SrTiO₃ 65% too light. Two labs' masses for Al in ZnO themselves differ by a factor of 1.8. The rise of the absorption edge, or of the Fermi level over the valence edge, missed our check: for 10 donors in oxides and GaN, HSE06's was always above the measured one, by a median of 0.24 eV, or 82%, and the meta-GGAs' by 0.23 to 0.29 eV. It had the right order in 39 of the 41 pairs of one lab's samples that differ by over 0.05 eV. The gap's narrowing by carriers missed our check: for Si in β-Ga₂O₃ and Zn in GaAs, HSE06 gave only about 12% of that inferred from measurements, and the meta-GGAs about 5%. In our tests on F in ZnO and Al in Si, a cutoff of 620 eV with finer grids moved the meta-GGAs' change of gap, Fermi level and mass by at most 1%. For Al in 54 atoms of Si, a finer k-mesh moved HSE06's by 3%, 1% and under 1%. The array's shape matters. For 147 dopants in two shapes of cell, scaled to one concentration, r²SCAN's change of gap differed by a median of 0.012 eV (28% of it), and for one in ten by over 0.04 eV, or more than its own size. Between two shapes of cell, for 120 donors and acceptors in r²SCAN, the dopant's effect on the Fermi level differed by a median of 0.006 eV (2% of its depth), and for one in ten by over 0.04 eV (9%). Its effect on the mass differed by under 4% of the mass for nine in ten.", "HSE06, a screened hybrid": {"k_mesh": "2×2×2, shifted off Γ", "spin": "It was run without spin.", "outcome": "Each dopant gives 1 free hole to the host's valence band, or 7.7×10²⁰ cm⁻³.", "undoped_gap_eV": 2.262, "gap_change_eV": -0.033, "conduction_edge": {"shift_eV": 0.053, "weight_kept_percent": 98, "on_the_dopant_percent": 0.3}, "valence_edge": {"shift_eV": 0.086, "weight_kept_percent": 97, "on_the_dopant_percent": 0.5}, "next_valleys": [{"band": "conduction", "at": "L", "from_the_edge_when_undoped_eV": 0.24, "change_eV": -0.007}, {"band": "conduction", "at": "Γ", "from_the_edge_when_undoped_eV": 0.508, "change_eV": 0.023}], "free_holes": {"with_the_dopant": {"fermi_level_below_the_valence_edge_eV": 0.208, "fermi_level_below_the_conduction_edge_eV": 2.437, "optical_mass_in_electron_masses": 0.463, "unscreened_plasma_energy_eV": 1.52}, "undoped_in_a_uniform_background": {"gap_change_eV": 0.001, "fermi_level_below_the_valence_edge_eV": 0.223, "optical_mass_in_electron_masses": 0.443, "unscreened_plasma_energy_eV": 1.55}, "undoped_with_rigid_bands": {"fermi_level_below_the_valence_edge_eV": 0.219, "optical_mass_in_electron_masses": 0.445, "unscreened_plasma_energy_eV": 1.55, "states_at_the_fermi_level_per_eV_cm3": 5.4e+21}}, "band_at_the_fermi_surface": {"slope_over_the_undoped_band's": 0.96, "at_each_pair_of_k_points": [0.97, 0.96, 0.96, 0.96], "with_only_the_seven_nearest_put_down_to_the_array": 0.95, "with_the_array's_own_slowing": 0.93, "weight_kept_percent": 93, "on_the_dopant_percent": 0.7, "mostly_in_its_shell": "p", "on_the_replaced_atom_when_undoped_percent": 0.8}, "scattering_potential_for_holes_eV_ang3": 46.0}, "r²SCAN, a meta-GGA": {"k_mesh": "6×6×6, shifted off Γ", "spin": "It was run without spin.", "outcome": "Each dopant gives 1 free hole to the host's valence band, or 7.7×10²⁰ cm⁻³.", "undoped_gap_eV": 1.85, "gap_change_eV": -0.01, "conduction_edge": {"shift_eV": 0.054, "weight_kept_percent": 97, "on_the_dopant_percent": 0.2}, "valence_edge": {"shift_eV": 0.064, "weight_kept_percent": 97, "on_the_dopant_percent": 0.5}, "next_valleys": [{"band": "conduction", "at": "L", "from_the_edge_when_undoped_eV": 0.184, "change_eV": -0.006}, {"band": "conduction", "at": "Γ", "from_the_edge_when_undoped_eV": 0.486, "change_eV": 0.021}], "free_holes": {"with_the_dopant": {"fermi_level_below_the_valence_edge_eV": 0.2, "fermi_level_below_the_conduction_edge_eV": 2.039, "optical_mass_in_electron_masses": 0.475, "unscreened_plasma_energy_eV": 1.5}, "undoped_in_a_uniform_background": {"gap_change_eV": 0.024, "fermi_level_below_the_valence_edge_eV": 0.215, "optical_mass_in_electron_masses": 0.452, "unscreened_plasma_energy_eV": 1.53}, "undoped_with_rigid_bands": {"fermi_level_below_the_valence_edge_eV": 0.216, "optical_mass_in_electron_masses": 0.45, "unscreened_plasma_energy_eV": 1.54, "states_at_the_fermi_level_per_eV_cm3": 5.5e+21}, "rigid_bands'_change_with_spin_orbit_coupling": {"fermi_level's_depth_eV": 0.026, "optical_mass_percent": 5}}, "band_at_the_fermi_surface": {"slope_over_the_undoped_band's": 0.95, "at_each_pair_of_k_points": [0.95, 0.95, 0.94, 0.95], "with_only_the_seven_nearest_put_down_to_the_array": 0.93, "with_the_array's_own_slowing": 0.91, "weight_kept_percent": 93, "on_the_dopant_percent": 0.7, "mostly_in_its_shell": "p", "on_the_replaced_atom_when_undoped_percent": 0.8}, "scattering_potential_for_holes_eV_ang3": 45.0}, "TASK, a meta-GGA made for band gaps": {"k_mesh": "6×6×6, shifted off Γ", "spin": "It was run without spin.", "outcome": "Each dopant gives 1 free hole to the host's valence band, or 7.7×10²⁰ cm⁻³.", "undoped_gap_eV": 2.371, "gap_change_eV": -0.011, "conduction_edge": {"shift_eV": 0.058, "weight_kept_percent": 97, "on_the_dopant_percent": 0.2}, "valence_edge": {"shift_eV": 0.069, "weight_kept_percent": 97, "on_the_dopant_percent": 0.4}, "next_valleys": [{"band": "conduction", "at": "L", "from_the_edge_when_undoped_eV": 0.232, "change_eV": -0.009}, {"band": "conduction", "at": "Γ", "from_the_edge_when_undoped_eV": 0.797, "change_eV": 0.02}], "free_holes": {"with_the_dopant": {"fermi_level_below_the_valence_edge_eV": 0.211, "fermi_level_below_the_conduction_edge_eV": 2.571, "optical_mass_in_electron_masses": 0.457, "unscreened_plasma_energy_eV": 1.53}, "undoped_with_rigid_bands": {"fermi_level_below_the_valence_edge_eV": 0.229, "optical_mass_in_electron_masses": 0.43, "unscreened_plasma_energy_eV": 1.57, "states_at_the_fermi_level_per_eV_cm3": 5.2e+21}}, "band_at_the_fermi_surface": {"slope_over_the_undoped_band's": 0.94, "at_each_pair_of_k_points": [0.95, 0.94, 0.94, 0.94], "with_only_the_seven_nearest_put_down_to_the_array": 0.93, "with_the_array's_own_slowing": 0.91, "weight_kept_percent": 93, "on_the_dopant_percent": 0.6, "mostly_in_its_shell": "p", "on_the_replaced_atom_when_undoped_percent": 0.8}, "scattering_potential_for_holes_eV_ang3": 47.0}, "LAK, a meta-GGA made for gaps and bonding": {"k_mesh": "6×6×6, shifted off Γ", "spin": "It was run without spin.", "outcome": "Each dopant gives 1 free hole to the host's valence band, or 7.7×10²⁰ cm⁻³.", "undoped_gap_eV": 2.245, "gap_change_eV": -0.01, "conduction_edge": {"shift_eV": 0.057, "weight_kept_percent": 97, "on_the_dopant_percent": 0.3}, "valence_edge": {"shift_eV": 0.067, "weight_kept_percent": 97, "on_the_dopant_percent": 0.5}, "next_valleys": [{"band": "conduction", "at": "L", "from_the_edge_when_undoped_eV": 0.23, "change_eV": -0.007}, {"band": "conduction", "at": "Γ", "from_the_edge_when_undoped_eV": 0.665, "change_eV": 0.042}], "free_holes": {"with_the_dopant": {"fermi_level_below_the_valence_edge_eV": 0.191, "fermi_level_below_the_conduction_edge_eV": 2.426, "optical_mass_in_electron_masses": 0.508, "unscreened_plasma_energy_eV": 1.45}, "undoped_in_a_uniform_background": {"gap_change_eV": 0.021, "fermi_level_below_the_valence_edge_eV": 0.207, "optical_mass_in_electron_masses": 0.482, "unscreened_plasma_energy_eV": 1.49}, "undoped_with_rigid_bands": {"fermi_level_below_the_valence_edge_eV": 0.208, "optical_mass_in_electron_masses": 0.48, "unscreened_plasma_energy_eV": 1.49, "states_at_the_fermi_level_per_eV_cm3": 5.7e+21}}, "band_at_the_fermi_surface": {"slope_over_the_undoped_band's": 0.94, "at_each_pair_of_k_points": [0.95, 0.95, 0.94, 0.94], "with_only_the_seven_nearest_put_down_to_the_array": 0.93, "with_the_array's_own_slowing": 0.91, "weight_kept_percent": 92, "on_the_dopant_percent": 0.7, "mostly_in_its_shell": "p", "on_the_replaced_atom_when_undoped_percent": 0.8}, "scattering_potential_for_holes_eV_ang3": 47.0}, "agreement": "The methods agree on the number of free carriers. At the undoped lattice the gap narrows in HSE06, r²SCAN, TASK and LAK. Against the rigid bands', the optical mass changes by no more than 8% in HSE06, r²SCAN, TASK and LAK."}, "run_times": ["PBEsol relaxation of a doped cell in VASP, 6 runs (64 atoms): 212 to 532 s each on 8 vCPUs (AMD EPYC, Intel Xeon).", "r²SCAN relaxation of a doped cell in VASP, 2 runs (64 atoms): 811 to 3,664 s each on 32 vCPUs (AMD EPYC).", "r²SCAN bands of the doped cell in VASP (64 atoms): 1,050 s on 32 vCPUs (Intel Xeon).", "r²SCAN stress of the doped cell in VASP (64 atoms): 1,376 s on 32 vCPUs (AMD EPYC).", "r²SCAN stress of the undoped cell in VASP (64 atoms): 1,033 s on 32 vCPUs (Intel Xeon).", "r²SCAN bands of the undoped cell in VASP (64 atoms): 850 s on 32 vCPUs (Intel Xeon).", "r²SCAN bands of the undoped cell with carriers in a uniform background in VASP (64 atoms): 837 s on 32 vCPUs (AMD EPYC).", "TASK bands of the doped cell in VASP (64 atoms): 1,627 s on 32 vCPUs (Intel Xeon).", "TASK bands of the undoped cell in VASP (64 atoms): 3,886 s on 32 vCPUs (AMD EPYC).", "the undoped cell's bands in VASP, with no result, 2 runs: 4,205 to 4,644 s each on 32 vCPUs (AMD EPYC, Intel Xeon).", "LAK bands of the doped cell in VASP (64 atoms): 914 s on 32 vCPUs (Intel Xeon).", "LAK bands of the undoped cell in VASP (64 atoms): 1,204 s on 32 vCPUs (AMD EPYC).", "LAK bands of the undoped cell with carriers in a uniform background in VASP (64 atoms): 967 s on 32 vCPUs (Intel Xeon).", "HSE06 bands of the doped cell in VASP (64 atoms): 5,667 s on 32 vCPUs (AMD EPYC).", "HSE06 bands of the undoped cell in VASP (64 atoms): 6,971 s on 32 vCPUs (AMD EPYC).", "HSE06 bands of the undoped cell with carriers in a uniform background in VASP (64 atoms): 6,641 s on 32 vCPUs (Intel Xeon)."]}